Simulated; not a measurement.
{"formula": "RhCu2Au", "space_group": "P4/mmm", "property": "relaxed structure and formation energy", "method": {"name": "r²SCAN", "program": "dft", "known_error": "On alloys and other crystals with few anions or none in our tests, it missed measured formation enthalpies by 0.05 eV per atom and volumes by 1.5% on average. Its competing phases and elements may have used any of our builds. Put on one zero, their energies agreed within 0.13 meV per atom in nine of ten, but about one magnetic run in fifty ended in another state."}, "notes": ["A learned potential took the relaxation's first steps, and DFT finished it. No distortion of lower symmetry was looked for, except any that an order of spins or orbitals brings, so the crystal may be unstable against one.", "The values with spin–orbit coupling rest on a further run, with no atom moved and the spins started along c. All the others leave it out.", "The hull is built from a list of measured and predicted phases of these elements, in the same method. Most of those were relaxed by a learned potential and then loosely by DFT, which in a few left the potential's cell as it was.", "In our tests the cohesive energies of 22 transition metals missed by 0.4 eV per atom on average, and a compound carries its elements' errors in proportion.", "The states at the Fermi level are averaged over about 0.1 eV.", "The formation energy is relative to fcc Rh, fcc Cu and fcc Au.", "Our list of phases has no other structure of this formula, so none was compared.", "The magnetic orders were compared without spin–orbit coupling, which is strong on Rh, and can change which is lowest."], "caution": "Some of these results are doubtful; see the notes after them.", "structure": {"cell": {"a": 3.036, "c": 5.89}, "sites": [["Rh", "1a", 0, 0, 0], ["Cu", "2h", 0.5, 0.5, 0.2356], ["Au", "1b", 0, 0, 0.5]], "relaxed_in": "r²SCAN", "before_relaxation": {"source": "a calculated one from the Alexandria database", "space_group": "P4/mmm", "cell": {"a": 3.093, "c": 5.908}, "sites": [["Rh", "1a", 0, 0, 0], ["Cu", "2h", 0.5, 0.5, 0.2354], ["Au", "1b", 0, 0, 0.5]]}}, "values": {"formation_energy_eV_per_atom": 0.035, "energy_above_hull_meV_per_atom": 70, "cohesive_energy_eV_per_atom": 4.13, "band_gap_eV": 0.0, "states_at_fermi_level_per_eV_per_atom": 0.79, "unenhanced_sommerfeld_coefficient_mJ_per_K2_per_mol_of_atoms": 1.86, "density_g_per_cm3": 13.06, "volume_Å3_per_atom": 13.57, "magnetic_order": "antiferromagnetic", "kind_of_order_is_decided_in_this_method": false, "net_moment_μB_per_formula_unit": 0.0, "formation_energy_with_spin_orbit_eV_per_atom": 0.028, "band_gap_with_spin_orbit_eV": 0.0, "states_at_fermi_level_with_spin_orbit_per_eV_per_atom": 0.78, "dimensions_of_bonding": 3, "is_polar": false, "nearest_neighbours_Å": {"Rh–Cu": 2.56, "Cu–Au": 2.65}, "neighbours": {"Rh": "8 Cu at 2.56 Å, 2 Au at 2.95 Å and 4 Rh at 3.04 Å", "Cu": "4 Rh at 2.56 Å, 4 Au at 2.65 Å and 6 Cu (1 at 2.78, 4 at 3.04 and 1 at 3.11 Å)", "Au": "8 Cu at 2.65 Å, 2 Rh at 2.95 Å and 4 Au at 3.04 Å"}, "lowest_mixture_of_other_formulas": [{"formula": "Cu3Au", "space_group": "Pm-3m", "share_of_atoms": 0.5, "formation_energy_eV_per_atom": -0.041, "structure_is_from": "the Materials Project"}, {"formula": "CuAu", "space_group": "P4/mmm", "share_of_atoms": 0.25, "formation_energy_eV_per_atom": -0.055, "structure_is_from": "the Materials Project"}, {"formula": "Rh", "share_of_atoms": 0.25}], "energy_above_that_mixture_meV_per_atom": 70}, "notes_on_the_results": {"notes": ["The magnetic order is undecided, since the lowest states are too close to rank with confidence. DFT often gives a metal weak moments that the real one lacks, so this one's may not be real."]}, "run_times": {"relaxation_and_ground_state": ["The learned potential PET-MAD, first guess at the structure, which DFT may not use (4 atoms): 10 s on 4 vCPUs (Intel Xeon).", "r²SCAN single point, 4 runs: from 6 s (4 atoms, 576 k-points, light settings) to 20 s (8 atoms, 288 k-points, spin-polarised, light settings) on 4 vCPUs (Intel Xeon), summing to 45 s.", "r²SCAN single point (8 atoms, 1,936 k-points, spin-polarised): 22 s on 16 vCPUs (AMD EPYC).", "r²SCAN relaxation (4 atoms, 720 k-points, spin-polarised, 6 steps): 33 s on 4 vCPUs (Intel Xeon).", "r²SCAN relaxation (4 atoms, 3,872 k-points, spin-polarised, 5 steps): 20 s on 16 vCPUs (Intel Xeon).", "r²SCAN single point, 4 runs (8 atoms, 288 k-points, spin-polarised, light settings): 25 s to 2.4 min each on 4 vCPUs (Intel Xeon), summing to 5.0 min.", "r²SCAN single point with band energies (8 atoms, 1,936 k-points, bands at 196 k-points, spin-polarised): 36 s on 16 vCPUs (Intel Xeon).", "r²SCAN single point with density of states (8 atoms, 200 k-points, 1,600-point k-mesh for the density of states, spin-polarised): 17 s on 16 vCPUs (Intel Xeon).", "r²SCAN+SOC single point with density of states (8 atoms, 200 k-points, 1,600-point k-mesh for the density of states): 62 s on 16 vCPUs (Intel Xeon).", "Together these used 68 vCPU-minutes."]}}